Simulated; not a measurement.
{"formula": "C16H20O", "space_group": "P2_1", "property": "orbital make-up of the electronic states", "method": {"name": "r²SCAN+rVV10, with Löwdin's projections of the states", "program": "our DFT code", "known_error": "In our tests on 61 crystals, our DFT code and VASP agreed within 0.05 eV on a centre and 1 point on a share nine times in ten, but another choice of orbitals often changes a share by 10 to 60% of itself, and typically moves a centre by 0.1 eV, or by 0.3 for an early metal's d and 0.7 for a metal's p."}, "notes": ["Our DFT code projects the states on free atoms' orbitals, made orthogonal by Löwdin's method, and our own script averages over energy, so counts and shares are approximate.", "A shell's centre is the mean energy of the middle 80% of its filled states, over all its element's atoms, and its marks are the means around their 10% and 90% points. Its count includes its share of the bonds, so a formally empty shell has one too.", "What a shell has below the lowest energy that is counted, as in the 2s bands of N, O and F, is left out, so its count can be short.", "Energies are from the valence-band top, and states are counted down to −12 eV. A shell may have gaps between its marks, so its centre is a mean and needn't be a level. Weight in a distant band can pull a mark far out, and the centre too.", "The shares of the highest filled and the lowest empty state are means over any states that are degenerate with them. Those within 0.3 eV can differ, since a flatter band nearby can outweigh that state.", "The rest of the states lies in shells that aren't named, such as most elements' outer s, or in no orbital, as between the atoms.", "The remaining notes are on the crystal's structure and ground state.", "In a crystal of molecules, the gap in r²SCAN+rVV10 was typically 35 to 45% narrower than by G₀W₀ in our tests."], "structure": {"cell": {"a": 11.522, "b": 4.582, "c": 11.968, "beta": 93}, "sites": [["C", "2a", -0.0034, 0, 0.1609], ["C", "2a", 0.0032, 0.8771, 0.2796], ["C", "2a", 0.1061, 0.9286, 0.1], ["C", "2a", 0.1123, 0.9832, 0.3473], ["C", "2a", 0.1159, 0.8461, 0.4621], ["C", "2a", 0.1986, 0.6754, 0.5024], ["C", "2a", 0.2142, 0.0403, 0.1659], ["C", "2a", 0.222, 0.9226, 0.2853], ["C", "2a", 0.2824, 0.5074, 0.5421], ["C", "2a", 0.3179, 0.4948, 0.8043], ["C", "2a", 0.3272, 0.3409, 0.9043], ["C", "2a", 0.3849, 0.6188, 0.6144], ["C", "2a", 0.3975, 0.4486, 0.7223], ["C", "2a", 0.4156, 0.1368, 0.9229], ["C", "2a", 0.4859, 0.2445, 0.7413], ["C", "2a", 0.4947, 0.0889, 0.8412], ["H", "2a", 0.0062, 0.6378, 0.2756], ["H", "2a", 0.0144, 0.7379, 0.836], ["H", "2a", 0.041, 0.8869, 0.5119], ["H", "2a", 0.0747, 0.4331, 0.6766], ["H", "2a", 0.0804, 0.4139, 0.8852], ["H", "2a", 0.1009, 0.0208, 0.0155], ["H", "2a", 0.1042, 0.221, 0.3581], ["H", "2a", 0.1125, 0.6909, 0.09], ["H", "2a", 0.2115, 0.2798, 0.1683], ["H", "2a", 0.2358, 0.6855, 0.2831], ["H", "2a", 0.25, 0.6571, 0.7904], ["H", "2a", 0.2665, 0.383, 0.9688], ["H", "2a", 0.2796, 0.2734, 0.5257], ["H", "2a", 0.2928, 0.9802, 0.124], ["H", "2a", 0.2975, 0.0149, 0.3319], ["H", "2a", 0.3692, 0.8482, 0.6344], ["H", "2a", 0.4238, 0.016, 1.0007], ["H", "2a", 0.4367, 0.4289, 0.1451], ["H", "2a", 0.4516, 0.7075, 0.3217], ["H", "2a", 0.4972, 0.7795, 0.5128], ["O", "2a", 0.4903, 0.5981, 0.5568]], "relaxed_in": "r²SCAN+rVV10", "starting_structure": "a measured one from the Crystallography Open Database"}, "values": {"filled_shells": {"C 2p": {"electrons_per_atom": 2.9, "centre_eV": -4.32, "lower_mark_eV": -8.8, "upper_mark_eV": -0.9}, "H 1s": {"electrons_per_atom": 0.7, "centre_eV": -5.01, "lower_mark_eV": -9.4, "upper_mark_eV": -2.0}, "O 2p": {"electrons_per_atom": 4.8, "centre_eV": -4.12, "lower_mark_eV": -8.4, "upper_mark_eV": -1.2}}, "shares_within_0.3_eV_of_the_valence_band_top_percent": {"C 2p": 90, "H 1s": 5, "O 2p": 4, "the rest": 1}, "shares_within_0.3_eV_of_the_conduction_band_bottom_percent": {"C 2p": 88, "H 1s": 3, "the rest": 8}, "shares_of_the_highest_filled_state_percent": {"C 2p": 90, "H 1s": 5, "O 2p": 4, "the rest": 1}, "shares_of_the_lowest_empty_state_percent": {"C 2p": 89, "H 1s": 3, "the rest": 8}}, "ground_state": {"method": "r²SCAN+rVV10", "program": "our DFT code", "energy_above_hull_meV_per_atom": 156, "magnetic_order": "none"}, "notes_on_the_results": {"notes": ["The remaining notes are on the crystal's structure and ground state.", "Its volume ends 6% smaller than in the measured structure from which it began. The calculation leaves out thermal and zero-point expansion."]}, "run_times": {"this_property": ["Our DFT code, r²SCAN+rVV10 single point with density of states (74 atoms, 54 k-points, 300-point k-mesh for the density of states): 3.0 min on 16 vCPUs (AMD EPYC)."]}}